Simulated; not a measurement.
{"material": "Al0.75Sc0.25N with Si on 6.25% of the cation sites and compensating vacancies on 2.08% of the cation sites, as a (0001) film at +3% biaxial strain", "wanted": "its permittivity, stiffness and piezoelectric constants", "series": ["Al0.75Sc0.25N with 3 X on cation sites and 1 cation vacancy, in a cell of 48 formula units, as a film at +3% strain: the element X changes", "Al0.75Sc0.25N with 3 Si on cation sites and 1 cation vacancy, in a cell of 48 formula units, as a film: the strain changes"], "method": "Plane-wave PAW DFT in our DFT code, at 0 K, in a neutral periodic cell of 48 formula units, Al32Sc12Si3N48, with a smooth cutoff centred at 570 eV (510 in HSE06). Structures were searched with the learned potential PET-MAD, and relaxed on the forces of r²SCAN+rVV10. The cations are in one fixed quasi-random arrangement. Vacancies and guest anions are on the lowest sites that a search of the stress-free phase found. The film is a bulk cell with no surfaces, whose plane is held at this strain from the same composition's stress-free wurtzite phase (positive is tensile). Its height is free. Values in r²SCAN, PBEsol and LDA are each relaxed again in that functional, on its own lattice. Gaps are between the last filled and the first empty level on four k-points that include Γ, after a search for lower electronic states, and HSE06's are on the r²SCAN+rVV10 structures. Optical permittivities and Born charges are by perturbation theory, on k-points that our DFT code refines. The ions' harmonic response, the stiffness and the Berry phases are by finite differences on the k-point (¼, ¼, ¼).", "definitions": "Permittivities are relative and at fixed strain, stiffnesses are at fixed field, and piezoelectric constants are the proper ones. All are those of one domain, with no part from moving walls, hopping defects or a change of phase. Axis 3 is c, from a cation to the anion that it bonds along c, and the tensors are averaged about it. d33f = e33/C33 and e31f = e31 − e33·C13/C33 are a clamped film's, kt² = e33²/(e33² + ε₀·ε33·C33), and the sound speed is the longitudinal one at open circuit. Stiffnesses are the slopes of the stress in the strained state, and C13 is that of σ3. The effective polar frequency is that at which one vibration with all the Born charges' strength would give the ions' part of the permittivity. The shifts are means along axis 3, for a field or a strain along it, and linearity is tested only there. Coordinations are Hoppe's effective ones.", "known_errors": ["Mean errors of r²SCAN+rVV10 against measurements at room temperature, with marks that were set beforehand: undoped wurtzites' stiffness, 5% on 15 values (mark 10%); undoped wurtzites' piezoelectric constants, 17% on 6 values (mark 20%); undoped wurtzites' static permittivity, 8% on 5 values (mark 15%); AlScN's stiffness, 5% on 14 values (mark 10%) and 8% on 6 changes with doping (mark 50%); AlScN's piezoelectric constants e, 10% on 11 values (mark 20%) and 22% on 2 changes with doping (mark 50%); AlScN's piezoelectric constants d, 13% on 7 values (mark 30%); d33 in wurtzite alloys other than AlScN, 57% on 4 values (mark 30%), which misses; their gain in d33, 37% on 6 changes with doping (mark 50%); AlN alloys' coupling, 36% on 7 values (mark 30%) and 65% on 2 changes with doping (mark 50%), which misses; AlN alloys' sound speed, 6% on 5 values (mark 7%) and 20% on 3 changes with doping (mark 50%); AlN alloys' static permittivity, 19% on 8 values (mark 20%); wurtzites' optical permittivity, 12% on 11 values (mark 10%) and 37% on 5 changes with doping (mark 50%), which misses.", "For AlN and its alloys alone, the sizes were off by these amounts: static permittivity −35 to +15% (9 values); constants e −13 to +24% (14 values); constants d −22 to +28% (9 values); coupling −4 to +94% (7 values); stiffness −16 to +14% (19 values); optical permittivity −6 to −3% (3 values).", "Most alloys' measured values are films' or resonators', and laboratories differ by up to about half, so that error may not all be the method's. Strained films, GaN's piezoelectric constants and hosts other than AlN, GaN and ZnO weren't checked against measurements.", "Against denser k-meshes, in three alloys, the semilocal permittivities, stiffnesses and e33 moved by 0.2% at most, and the shears' e by under 2%.", "In 8 polar cells VASP, along our DFT code's patterns of shifts, differed on average by 12.6% in the ions' part of ε33, 1.2% in e33 and 0.3% in C33.", "In 12 nitride alloys, the standard deviation between two or three quasi-random arrangements was 0 to 8% in e33, 1 to 12% in d33f and 0 to 5% in ε33."], "doubts": ["Some of these results are doubtful; see the notes after them."], "phases": {"wurtzite": {"static_permittivity_33": {"r²SCAN+rVV10": 14.63, "r²SCAN": 14.28, "PBEsol": 17.14, "LDA": 17.17}, "static_permittivity_11": {"r²SCAN+rVV10": 9.8, "r²SCAN": 9.87, "PBEsol": 10.34, "LDA": 10.08}, "optical_permittivity_33": {"r²SCAN+rVV10": 5.11, "r²SCAN": 5.08, "PBEsol": 5.63, "LDA": 5.56}, "optical_permittivity_11": {"r²SCAN+rVV10": 4.87, "r²SCAN": 4.85, "PBEsol": 5.3, "LDA": 5.24}, "e33_C_per_m2": {"r²SCAN+rVV10": 3.34, "r²SCAN": 3.11, "PBEsol": 4.04, "LDA": 4.15}, "e31_C_per_m2": {"r²SCAN+rVV10": -0.45, "r²SCAN": -0.43, "PBEsol": -0.47, "LDA": -0.55}, "e15_C_per_m2": {"r²SCAN+rVV10": -0.07, "r²SCAN": -0.05, "PBEsol": -0.09, "LDA": -0.11}, "d33f_pm_per_V": {"r²SCAN+rVV10": 21.03, "r²SCAN": 18.33, "PBEsol": 35.68, "LDA": 33.88}, "e31f_C_per_m2": {"r²SCAN+rVV10": -2.85, "r²SCAN": -2.47, "PBEsol": -4.5, "LDA": -4.71}, "thickness_coupling_kt2_percent": {"r²SCAN+rVV10": 35.2, "r²SCAN": 31.1, "PBEsol": 48.7, "LDA": 48.0}, "C33_GPa": {"r²SCAN+rVV10": 159, "r²SCAN": 170, "PBEsol": 113, "LDA": 122}, "C11_GPa": {"r²SCAN+rVV10": 290, "r²SCAN": 287, "PBEsol": 275, "LDA": 290}, "C12_GPa": {"r²SCAN+rVV10": 117, "r²SCAN": 113, "PBEsol": 118, "LDA": 128}, "C13_GPa": {"r²SCAN+rVV10": 114, "r²SCAN": 112, "PBEsol": 113, "LDA": 123}, "C44_GPa": {"r²SCAN+rVV10": 118, "r²SCAN": 117, "PBEsol": 112, "LDA": 118}, "sound_speed_along_c_km_per_s": {"r²SCAN+rVV10": 8.66, "r²SCAN": 8.71, "PBEsol": 8.21, "LDA": 8.37}, "gap_eV": {"r²SCAN+rVV10": 3.0, "r²SCAN": 3.02, "PBEsol": 2.54, "LDA": 2.47, "HSE06": 3.89}, "lattice_constants_A": {"r²SCAN+rVV10": [3.309, 4.825], "r²SCAN": [3.312, 4.845], "PBEsol": [3.315, 4.793], "LDA": [3.29, 4.734]}, "what_explains_them_in_r²SCAN+rVV10": {"c_over_a": 1.458, "mean_u": 0.4079, "least_and_most_buckling_of_a_column_A": [0.01, 0.61], "volume_per_cation_site_A3": 22.87, "density_g_per_cm3": 3.266, "by_element": {"Al": {"coordination": 3.9, "bond_A": 1.919, "bader_charge_e": 2.49, "born_charge_11_33_e": [2.64, 2.81], "shift_against_N_pm_per_MV_per_cm": 0.35, "shift_against_N_pm_per_percent_of_strain": 1.68}, "Sc": {"coordination": 4.2, "bond_A": 2.11, "bader_charge_e": 1.9, "born_charge_11_33_e": [2.97, 3.39], "shift_against_N_pm_per_MV_per_cm": 0.53, "shift_against_N_pm_per_percent_of_strain": 2.07}, "Si": {"coordination": 3.8, "bond_A": 1.785, "bader_charge_e": 3.11, "born_charge_11_33_e": [3.22, 3.41], "shift_against_N_pm_per_MV_per_cm": 0.27, "shift_against_N_pm_per_percent_of_strain": 0.64}, "N": {"coordination": 3.6, "bond_A": 1.935, "bader_charge_e": -2.33, "born_charge_11_33_e": [-2.7, -2.93]}}, "mean_stress_in_the_plane_GPa": 9.1, "vacancies'_and_guest_anions'_sites": [{"what": "cation vacancy", "bonded_sites": ["N", "N", "N", "N"], "nearest_dopant_A": 3.1}], "effective_polar_frequency_11_33_per_cm": [581, 453], "ions'_part_of_the_permittivity_33": {"linear": 9.51, "between fields of ±1 MV/cm": 9.51}, "with_the_ions_clamped": {"e33_C_per_m2": -0.29, "C33_GPa": 358}, "ions'_part_of_e33_C_per_m2": {"linear": 3.63, "between strains of ±0.5%": 3.66}}}}, "changes": {"from": "Al0.75Sc0.25N with Si on 6.25% of the cation sites and compensating vacancies on 2.08% of the cation sites, as a (0001) film at 0% biaxial strain", "the wurtzite phase's static permittivity along c": {"r²SCAN+rVV10": 2.35, "r²SCAN": 2.03, "PBEsol": 4.0, "LDA": 4.24, "methods_agree_on_the_sign": "yes"}, "the wurtzite phase's e33, in C/m²": {"r²SCAN+rVV10": 1.11, "r²SCAN": 0.97, "PBEsol": 1.68, "LDA": 1.67, "methods_agree_on_the_sign": "yes"}, "the wurtzite phase's d33 with its plane clamped, in pm/V": {"r²SCAN+rVV10": 11.78, "r²SCAN": 9.53, "PBEsol": 24.78, "LDA": 22.74, "methods_agree_on_the_sign": "yes"}, "the wurtzite phase's thickness coupling kt², in %": {"r²SCAN+rVV10": 19.2, "r²SCAN": 16.3, "PBEsol": 30.6, "LDA": 28.6, "methods_agree_on_the_sign": "yes"}, "the wurtzite phase's C33, in GPa": {"r²SCAN+rVV10": -82, "r²SCAN": -74, "PBEsol": -103, "LDA": -100, "methods_agree_on_the_sign": "yes"}}, "r²SCAN+rVV10_structure_of_the_wurtzite_phase": {"cell_A": [[9.926, 0.0, 0.0], [0.0, 11.462, 0.0], [0.0, 0.0, 9.65]], "fractional_positions": {"Al": "0.9980 0.0037 0.0030; 0.1605 0.2526 0.0044; 0.9973 0.1636 0.2540; 0.1579 0.4164 0.2488; 0.9927 0.0018 0.5055; 0.1521 0.2537 0.5023; 0.9952 0.1717 0.7543; 0.1589 0.4151 0.7551; 0.0006 0.5040 0.0016; 0.1524 0.9166 0.2585; 0.9943 0.4943 0.5014; 0.1577 0.7526 0.5079; 0.9884 0.6636 0.7497; 0.1578 0.9202 0.7493; 0.3290 0.1695 0.2633; 0.5104 0.2494 0.4928; 0.3375 0.5011 0.0188; 0.5019 0.7483 0.9981; 0.5098 0.9192 0.2577; 0.5123 0.7508 0.5064; 0.5053 0.9110 0.7482; 0.8338 0.2450 0.0026; 0.6698 0.1549 0.2589; 0.6760 0.9978 0.5086; 0.8337 0.2519 0.5031; 0.6721 0.1678 0.7506; 0.8408 0.7470 0.0038; 0.8404 0.9171 0.2563; 0.6783 0.4992 0.5057; 0.8329 0.7508 0.5022; 0.6805 0.6681 0.7532; 0.8409 0.9143 0.7520", "Sc": "0.1567 0.7507 0.9838; 0.3320 0.0032 0.0015; 0.5024 0.2596 0.0152; 0.3322 0.9927 0.4837; 0.3278 0.1666 0.7325; 0.5048 0.4154 0.7238; 0.3295 0.6757 0.2426; 0.3375 0.4902 0.4656; 0.3333 0.6637 0.7325; 0.6733 0.9970 0.9899; 0.8315 0.4125 0.2407; 0.6698 0.6675 0.2422", "Si": "0.0012 0.6698 0.2570; 0.8368 0.4199 0.7573; 0.6619 0.5057 0.0037", "N": "0.9985 0.0024 0.2007; 0.1589 0.2491 0.2024; 0.9937 0.1643 0.4516; 0.1429 0.4094 0.4426; 0.9956 0.0073 0.7011; 0.1441 0.2582 0.6977; 0.9964 0.1691 0.9502; 0.1619 0.4189 0.9553; 0.0050 0.5212 0.1976; 0.1403 0.7548 0.2061; 0.9978 0.6626 0.4440; 0.1435 0.9104 0.4543; 0.9885 0.4950 0.7030; 0.1447 0.7536 0.7082; 0.9833 0.6560 0.9411; 0.1538 0.9270 0.9454; 0.3261 0.9948 0.2305; 0.5014 0.2141 0.2179; 0.3259 0.1805 0.4649; 0.5219 0.4133 0.4948; 0.3326 0.9815 0.7047; 0.5132 0.2369 0.6968; 0.3212 0.1787 0.9507; 0.5111 0.4411 0.9508; 0.3128 0.5011 0.2148; 0.5040 0.7659 0.1926; 0.3336 0.6849 0.4701; 0.5216 0.9111 0.4548; 0.3134 0.4903 0.6917; 0.5225 0.7485 0.7021; 0.3408 0.6625 0.9635; 0.5010 0.9047 0.9427; 0.6761 0.9923 0.2076; 0.8325 0.2335 0.1969; 0.6768 0.1611 0.4581; 0.8341 0.4148 0.4532; 0.6754 0.9988 0.7097; 0.8340 0.2662 0.7042; 0.6777 0.1739 0.9438; 0.8277 0.4202 0.9466; 0.6748 0.5029 0.1774; 0.8582 0.7521 0.2027; 0.6728 0.6632 0.4578; 0.8358 0.9141 0.4538; 0.7013 0.5061 0.7049; 0.8365 0.7520 0.6974; 0.6732 0.6613 0.9560; 0.8506 0.9050 0.9478"}}, "notes_on_the_results": {"doubts": ["The methods disagree widely on the wurtzite phase's d33 with its plane clamped, in pm/V: from 18.33 to 35.68."]}, "run_times": ["one phase's search with PET-MAD, and its r²SCAN+rVV10 relaxations in our DFT code, 2 runs (95 atoms): 399 to 971 s each on 4 vCPUs (AMD EPYC).", "one phase's r²SCAN+rVV10 relaxations in our DFT code as a clamped film, with starts and steps from PET-MAD (95 atoms): 93 s on 8 vCPUs (AMD EPYC).", "r²SCAN+rVV10 relaxations and responses to fields and strains, for 1 phase, in our DFT code (95 atoms): 864 s on 16 vCPUs (Intel Xeon).", "the phases relaxed again in r²SCAN, in our DFT code, with steps from PET-MAD (95 atoms): 74 s on 8 vCPUs (Intel Xeon).", "r²SCAN relaxations and responses to fields and strains, for 1 phase, in our DFT code (95 atoms): 686 s on 16 vCPUs (Intel Xeon).", "the phases relaxed again in PBEsol, in our DFT code, with steps from PET-MAD (95 atoms): 237 s on 8 vCPUs (Intel Xeon).", "PBEsol relaxations and responses to fields and strains, for 1 phase, in our DFT code (95 atoms): 470 s on 16 vCPUs (Intel Xeon).", "the phases relaxed again in LDA, in our DFT code, with steps from PET-MAD (95 atoms): 77 s on 8 vCPUs (AMD EPYC).", "LDA relaxations and responses to fields and strains, for 1 phase, in our DFT code (95 atoms): 245 s on 16 vCPUs (AMD EPYC).", "HSE06 single points in our DFT code, with a search for lower electronic states (95 atoms): 235 s on 16 vCPUs (Intel Xeon)."]}